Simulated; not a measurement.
{"formula": "LaFe5Ga7", "space_group": "Imm2", "property": "plasma frequency and Fermi velocity", "method": {"name": "r²SCAN", "program": "The DFT code and BoltzTraP2 26.3.1", "known_error": "In our tests on 28 metals, its plasma frequencies missed the measured ones by 13% in the median and were mostly too high, most of all in the magnets Fe and FeSn, at 1.7 and 2.6 times the measured."}, "notes": ["BoltzTraP2 interpolated the bands from 439 irreducible k-points. The sums over the Fermi surface are at 300 K, without spin–orbit coupling. The plasma frequency is Drude's, unscreened. All electrons are taken to have one mean free path λ, which isn't calculated. Correlations that make electrons heavier are left out.", "These are the figures of the magnetic order that is given, and can change much with that order.", "The remaining notes are on the crystal's structure and ground state.", "r²SCAN puts the magnetic metals Cr, Fe and Co too low in energy beside many of their compounds, so one that has been made can seem unstable, most of all where that element is among its competing phases.", "r²SCAN can give a metal moments that are too large, or that the real one lacks, and can choose the wrong order."], "structure": {"cell": {"a": 5.061, "b": 8.815, "c": 8.881}, "sites": [["La", "2a", 0, 0, 0], ["Fe", "2b", 0, 0.5, 0.2575], ["Fe", "8e", 0.25, 0.2487, 0.7521], ["Ga", "2a", 0, 0, 0.3424], ["Ga", "2a", 0, 0, 0.6653], ["Ga", "2b", 0, 0.5, 0.7382], ["Ga", "4d", 0, 0.2807, 0.4964], ["Ga", "4d", 0, 0.3464, 0.0093]], "relaxed_in": "r²SCAN", "starting_structure": "a calculated one from the Alexandria database"}, "values": {"plasma_frequency_eV": 3.52, "rms_fermi_velocity_1e5_m_per_s": 3.91, "resistivity_times_mean_free_path_1e-16_ohm_m2": 19.2, "lowest_plasma_frequency_eV": 3.25, "highest_plasma_frequency_eV": 3.79, "resistivity_times_mean_free_path_along_best_axis_1e-16_ohm_m2": 17.4, "resistivity_times_mean_free_path_along_worst_axis_1e-16_ohm_m2": 22.9, "spin_polarisation_of_current_percent": 50}, "ground_state": {"method": "r²SCAN", "program": "dft", "energy_above_hull_meV_per_atom": 53, "magnetic_order": "ferromagnetic"}, "notes_on_the_results": {"notes": ["The plasma frequency is 3.79 eV along c, 3.48 along a and 3.25 along b, with a root mean square of 3.52.", "The resistivity times λ is 17.4 × 10⁻¹⁶ Ω m² along c, 18.2 along a and 22.9 along b, with a harmonic mean of 19.2.", "The mean plasma frequency is 3.04 eV for the majority spin and 1.77 eV for the minority spin, which add in squares. In these sums the two spins have 0.13 and 0.34 states per eV and atom, with root-mean-square velocities of 6.33 and 2.32 × 10⁵ m/s. With one relaxation time, the current's spin polarisation is 50%, in favour of the majority spin."]}, "run_times": {"this_property": ["r²SCAN single point with band energies, 5 runs (13 atoms, 640 k-points, spin-polarised): from 38 s (bands at 71 k-points) to 1.8 min (bands at 320 k-points) on 16 vCPUs (AMD EPYC), summing to 6.6 min.", "BoltzTraP2, band interpolation and Boltzmann transport, 3 runs (13 atoms, 14 bands): from 8 s (71 irreducible k-points) to 11 s (200 irreducible k-points) on 4 vCPUs (AMD EPYC), summing to 28 s.", "Together these used 1.8 vCPU-hours."]}}